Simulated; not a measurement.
{"formula": "MgZnSe2", "space_group": "P3m1", "property": "point defect", "of": {"defect": "Al on Mg's site"}, "method": {"name": "r²SCAN+rVV10 supercell at one k-point, searched from several starting structures in PBEsol, corrected for its size, and set against HSE06's band edges", "program": "VASP 6.6.1, with our DFT code for the band edges and the permittivity, and pydefect 0.10.1 for the correction"}, "notes": ["Charges from +1 to −1 were calculated, in a supercell of 48 atoms whose images lie 10.6 Å apart. There, at one mean-value k-point, away from Γ, VASP relaxed twelve defect structures with PBEsol, and then, with r²SCAN+rVV10, the best at each charge that the defect held. A relaxation stops, often at its first step in the second functional, once it is predicted to gain under 4 meV more in the first or 8 meV in the second, and that gain is counted. One that runs out of steps may have up to 50 meV left. The size correction (after Kumagai and Oba) uses a static permittivity of 8.0 to 8.1 by axis.", "The remaining notes are on the crystal's structure and ground state.", "The gap in r²SCAN+rVV10 is typically 20 to 30% too narrow, by our tests."], "caution": "Some of these results are doubtful; see the notes after them.", "values": {"host_band_gap_eV": 2.77, "stable_charges": [1, 0], "transition_levels": [{"charges": "+1/0", "above_valence_band_eV": 2.74, "below_conduction_band_eV": 0.03, "kind": "shallow donor"}], "formation_energy_with_fermi_level_at_valence_band_top_eV": {"+1": -1.94, "0": 0.8}, "formation_energy_with_fermi_level_in_mid_gap_eV": -0.55, "growth_for_these_energies": {"favours_the_defect": "most", "chemical_potentials_from_elements_at_0_K_eV": {"Al": -0.1, "Mg": -1.29}, "in_equilibrium_with": ["the phases into which the crystal would decompose, in its place", "elemental Zn", "solid MgSe from the Materials Project", "solid ZnSe from the Materials Project", "solid ZnAl₂Se₄ from the Materials Project"]}}, "structure": {"cell": {"a": 4.086, "c": 6.706}, "sites": [["Mg", "1a", 0, 0, 0], ["Zn", "1b", "1/3", "2/3", 0.4989], ["Se", "1a", 0, 0, 0.6157], ["Se", "1b", "1/3", "2/3", 0.1341]], "relaxed_in": "r²SCAN+rVV10", "starting_structure": "a calculated one from the Open Quantum Materials Database"}, "ground_state": {"method": "r²SCAN+rVV10", "program": "our DFT code", "energy_above_hull_meV_per_atom": 33, "magnetic_order": "none"}, "notes_on_the_results": {"notes": ["Aligned by the mean electrostatic potential, HSE06's valence-band top lies 0.33 eV below r²SCAN+rVV10's, and its conduction-band bottom 0.21 eV above r²SCAN+rVV10's, whose gap is 2.23 eV with the supercell's settings. Unless it is said below, a deep level stays put while those edges move, so its depth changes by that edge's shift.", "The level (+1/0) is shallow: no deeper state of its electron was found by a search that began in PBEsol, and a hydrogen-like model with a calculated band mass of 0.17 free-electron masses binds it by roughly 0.035 eV.", "At a charge of +1, it has 4 Se at 2.40 to 2.45 Å, where Mg had 4 Se at 2.52 to 2.58 Å.", "These energies put the crystal 33 meV per atom above its competing phases of other formulas, so it is taken as level with them, which narrows the chemical potentials' range or fixes them.", "With the Fermi level at the valence-band top, the formation energy is 4.50 eV at a charge of −1. By these runs that charge is never stable, and in a larger cell the defect may not keep it.", "With the Fermi level less than 1.94 eV above the valence-band top its energy is below zero, so it would form until it had pushed the Fermi level back.", "Only the nearest neighbours are listed, so longer bonds may be left out. HSE06 often makes so wide a gap too narrow, by a few tenths of an eV or, in the widest, by over 2 eV, so levels may lie further from one edge or both than is given, and one just inside the true gap may be missed. The edges' error also passes into the formation energies of charged states, and of those with a shallow or localised carrier.", "The remaining notes are on the crystal's structure and ground state.", "Another structure of this formula, one from Alexandria in space group Pna2_1, lies 9 meV per atom below the crystal."], "on_the_method": {"known_error": "Twenty donors' levels were 0.15 eV from measured ones on average, but the seven deeper than 0.1 eV were 0.4 off and the worst 1.4; formation energies were 0.5 eV off for Schottky and Frenkel pairs, nearly all in halides, and a like calculation of neutral oxygen vacancies was 0.8 eV off."}}, "run_times": {"this_property": ["Our DFT code, r²SCAN single point, 2 runs (4 atoms): 5 s (450 k-points) and 6 s (144 k-points) on 4 vCPUs (AMD EPYC).", "Our DFT code, r²SCAN single point with band energies, 2 runs (4 atoms, 144 k-points): 4 s (bands at 4 k-points) and 6 s (bands at 82 k-points) on 4 vCPUs (AMD EPYC).", "Our DFT code, HSE06 single point (4 atoms, 144 k-points): 14 s on 16 vCPUs (AMD EPYC).", "Our DFT code, r²SCAN single point with band energies (4 atoms, 240 k-points, bands at 4 k-points): 7 s on 4 vCPUs (AMD EPYC).", "Our DFT code, r²SCAN DFPT Γ-point phonons, permittivity and Born charges with their ground state (4 atoms, 196 k-points, further k-points of its own for the field's response): 58 s on 4 vCPUs (AMD EPYC).", "pydefect, finite-size charge corrections, 12 runs: 2 to 3 s each on 4 vCPUs (AMD EPYC), summing to 28 s.", "Its runs, timed or not, include those on the perfect crystal, and any on an element, but not those behind its hull of competing phases."]}}